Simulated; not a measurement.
{"formula": "Mg2RhAu4", "space_group": "I4/mmm", "property": "plasma frequency and Fermi velocity", "method": {"name": "r²SCAN", "program": "The DFT code and BoltzTraP2 26.3.1", "known_error": "In our tests on 28 metals, its plasma frequencies missed the measured ones by 13% in the median and were mostly too high, most of all in the magnets Fe and FeSn, at 1.7 and 2.6 times the measured."}, "notes": ["BoltzTraP2 interpolated the bands from 405 irreducible k-points. The sums over the Fermi surface are at 300 K, without spin–orbit coupling. The plasma frequency is Drude's, unscreened. All electrons are taken to have one mean free path λ, which isn't calculated. Correlations that make electrons heavier are left out."], "structure": {"cell": {"a": 5.544, "c": 8.207}, "sites": [["Mg", "4c", 0, 0.5, 0], ["Rh", "2a", 0, 0, 0], ["Au", "8f", 0.25, 0.25, 0.25]], "relaxed_in": "r²SCAN", "starting_structure": "a calculated one from the Alexandria database"}, "values": {"plasma_frequency_eV": 4.77, "rms_fermi_velocity_1e5_m_per_s": 7.01, "resistivity_times_mean_free_path_1e-16_ohm_m2": 16.1, "lowest_plasma_frequency_eV": 3.75, "highest_plasma_frequency_eV": 5.21, "resistivity_times_mean_free_path_along_best_axis_1e-16_ohm_m2": 14.1, "resistivity_times_mean_free_path_along_worst_axis_1e-16_ohm_m2": 22.5}, "ground_state": {"method": "r²SCAN", "program": "dft", "energy_above_hull_meV_per_atom": 31, "magnetic_order": "none"}, "notes_on_the_results": {"notes": ["The plasma frequency is 5.21 eV in the ab plane and 3.75 along c, with a root mean square of 4.77. On their own k-mesh, these sums have 0.32 states per eV and atom at the Fermi level.", "The resistivity times λ is 14.1 × 10⁻¹⁶ Ω m² in the ab plane and 22.5 along c, with a harmonic mean of 16.1."]}, "run_times": {"this_property": ["r²SCAN single point with band energies, 2 runs (7 atoms, 7×7×7 k-mesh): 12 s (bands at 66 k-points) and 21 s (bands at 153 k-points) on 4 vCPUs (AMD EPYC).", "r²SCAN single point with band energies, 3 runs (7 atoms, 7×7×7 k-mesh): from 8 s (bands at 405 k-points) to 15 s (bands at 320 k-points) on 16 vCPUs (AMD EPYC), summing to 34 s.", "BoltzTraP2, band interpolation and Boltzmann transport, 3 runs (7 atoms, 6 bands): from 9 s (66 irreducible k-points) to 10 s (405 irreducible k-points) on 4 vCPUs (AMD EPYC), summing to 28 s.", "Together these used 13 vCPU-minutes."]}}